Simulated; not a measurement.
{"formula": "Ba2NdNbO6", "space_group": "C2/m", "property": "elastic stiffness", "method": {"name": "r²SCAN, from the stresses under small strains with the atoms relaxed, at 0 K", "program": "our DFT code", "known_error": "In our tests of r²SCAN on semiconductors and insulators without moments, the bulk modulus was typically 6% from the measured one (167 crystals), and the shear modulus 4%, mostly too high (57)."}, "notes": ["The remaining notes are on the crystal's structure and ground state.", "Nd is calculated as trivalent, with its 4f electrons held in the core, so their moment and levels are left out. Its PAW file is pslibrary's, regenerated with an added f projector that was set by agreement with VASP.", "The gap in r²SCAN is usually too narrow, but the 4f levels that are left out, above all Pr's and Tb's, can really lie inside a wide gap, and make the real one narrower still."], "caution": "Some of these results are doubtful; see the notes after them.", "structure": {"cell": {"a": 10.483, "b": 6.064, "c": 6.119, "beta": 125.28}, "sites": [["Ba", "4i", 0.2486, 0, 0.7434], ["Nd", "2a", 0, 0, 0], ["Nb", "2d", 0, 0.5, 0.5], ["O", "4i", 0.271, 0, 0.2061], ["O", "8j", 0.0351, 0.2678, 0.3072]], "relaxed_in": "r²SCAN", "starting_structure": "a measured one from the Crystallography Open Database"}, "values": {"bulk_modulus_GPa": null, "shear_modulus_GPa": null, "young_modulus_GPa": null, "poisson_ratio": null, "elastically_stable": null, "elastic_constants_GPa": null, "density_g_per_cm3": 6.36}, "measured": ["Measured on NdBa2NbO6 (Fm-3m): density 6.534 g/cm³."], "ground_state": {"method": "r²SCAN", "program": "our DFT code", "energy_above_hull_meV_per_atom": 0, "magnetic_order_without_4f_moments": "none"}, "notes_on_the_results": {"notes": ["A strain of about 1% moves atoms by up to 0.15 Å, too far for the stresses to be taken as linear in it, so there are no reliable elastic constants. The crystal is very soft along that motion, or unstable. Atoms of the site O1, counting that element's sites in the structure's order, move furthest, one of them roughly along b, under the strain ε₂ = +1%, ε₄ = −1.5% (x along a and y in the plane of a and b).", "A linear fit to the stresses all the same gives, in GPa, C₁₁ = 232, C₁₂ = 72.1, C₁₃ = 99.3, C₂₂ = 219, C₂₃ = 110, C₃₃ = 221, C₄₄ = 29.9, C₅₅ = 74.9, C₆₆ = 34.3, C₁₅ = 9.1, C₂₅ = −18.3, C₃₅ = −12.5, C₄₆ = −0.8 (atoms relaxed under strains of about 1%, x along a and y in the plane of a and b). Hill's mean of those gives a bulk modulus of 136 GPa and a shear modulus of 49.8 GPa. These numbers may be far off, and don't count as results."]}, "run_times": {"this_property": ["Our DFT code, r²SCAN relaxation in a fixed cell for the elastic constants, 8 runs (10 atoms, 5×5×5 k-mesh): from 9 s (3 steps) to 17 s (5 steps) on 16 vCPUs (AMD EPYC), summing to 1.8 min."]}}